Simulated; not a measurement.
{"formula": "BiOF", "space_group": "P2_1/c", "property": "relaxed structure and formation energy", "method": {"name": "r²SCAN", "program": "dft", "known_error": "On oxides and halides in our tests, it missed measured formation enthalpies by 0.07 eV per atom and volumes by 1% on average. Its competing phases and elements may have used any of our builds. Put on one zero, their energies agreed within 0.13 meV per atom in nine of ten, but about one magnetic run in fifty ended in another state."}, "notes": ["A learned potential took the relaxation's first steps, and DFT finished it. No distortion of lower symmetry was looked for, except any that an order of spins or orbitals brings, so the crystal may be unstable against one.", "The values with spin–orbit coupling rest on a further run, with no atom moved. All the others leave it out. In our tests on four compounds of Pb, formation energies lay 0.12 eV per atom below measured enthalpies on average without the coupling, and 0.03 below with it.", "The hull is built from a list of measured and predicted phases of these elements, in the same method. Most of those were relaxed by a learned potential and then loosely by DFT, which in a few left the potential's cell as it was.", "Without spin–orbit coupling, which lowers free atoms of Tl, Pb, Bi and Po, the cohesive energy is too high.", "The formation energy is relative to rhombohedral Bi, O₂ molecules and F₂ molecules.", "The relaxed crystal is itself among the listed phases, one from the Materials Project.", "With spin–orbit coupling a gap in r²SCAN is usually too narrow, so it needn't be nearer the real one than the gap without."], "caution": "Some of these results are doubtful; see the notes after them.", "structure": {"cell": {"a": 5.757, "b": 5.926, "c": 5.933, "beta": 95.8}, "sites": [["Bi", "4e", 0.2403, 0.0436, 0.1965], ["O", "4e", 0.0744, 0.1712, 0.8751], ["F", "4e", 0.4415, 0.7332, 0.4759]], "relaxed_in": "r²SCAN", "before_relaxation": {"source": "a calculated one from the Alexandria database", "space_group": "P2_1/c", "cell": {"a": 5.845, "b": 5.864, "c": 6.085, "beta": 95.99}, "sites": [["Bi", "4e", 0.2408, 0.0426, 0.1932], ["O", "4e", 0.072, 0.1779, 0.8766], ["F", "4e", 0.4424, 0.7413, 0.4735]]}}, "values": {"formation_energy_eV_per_atom": -1.916, "energy_above_hull_meV_per_atom": 30, "cohesive_energy_eV_per_atom": 3.92, "band_gap_eV": 3.74, "gap_is_direct": false, "least_direct_gap_eV": 3.8, "density_g_per_cm3": 8.05, "volume_Å3_per_atom": 16.78, "magnetic_order": "none", "formation_energy_with_spin_orbit_eV_per_atom": -1.752, "band_gap_with_spin_orbit_eV": 3.24, "least_direct_gap_with_spin_orbit_eV": 3.29, "dimensions_of_bonding": 3, "is_polar": false, "nearest_neighbours_Å": {"Bi–O": 2.18, "Bi–F": 2.46}, "neighbours": {"Bi": "3 O (1 at 2.18, 1 at 2.22 and 1 at 2.26 Å) and 4 F (2 at 2.46, 1 at 2.66 and 1 at 2.86 Å)", "O": "3 Bi (1 at 2.18, 1 at 2.22 and 1 at 2.26 Å)", "F": "4 Bi (2 at 2.46, 1 at 2.66 and 1 at 2.86 Å)"}, "shortest_distances_of_other_pairs_Å": {"Bi–Bi": 3.47}, "lowest_mixture_of_other_formulas": [{"formula": "Bi7O5F11", "space_group": "C2", "share_of_atoms": 0.697, "formation_energy_eV_per_atom": -2.198, "structure_is_from": "the Materials Project"}, {"formula": "Bi2O3", "space_group": "P2_1/c", "share_of_atoms": 0.303, "formation_energy_eV_per_atom": -1.284, "structure_is_from": "the Materials Project"}], "energy_above_that_mixture_meV_per_atom": 5}, "measured": ["Measured on BiOF (P4/nmm): band gap 3.4 eV.", "Measured on BiOF (P4/nmm): band gap 3.93 eV (powder, diffuse reflectance).", "Measured on BiOF (P4/nmm): band gap 3.6 eV (approximate value).", "Measured on BiOF (P4/nmm): band gap 3.64 eV.", "Measured on BiOF (zavaritskite, P4/nmm): density 9.21 g/cm³ (calculated from X-ray cell).", "Measured on BiOF (E0_1 type, P4/nmm): density 9.1 g/cm³.", "Measured on BiOF (P4/nmm): volume 14.66 Å³/atom (diffraction)."], "notes_on_the_results": {"notes": ["Through its 3 O and 4 F, Bi shares edges with 7 Bi, and corners with 4 Bi.", "The crystal lies 30 meV per atom above another structure of this formula, one built by analogy with a form of ScOF, in space group Pbcm. That structure has a formation energy of −1.946 eV per atom and 14.7 Å³ per atom, and is listed with 12 atoms in its primitive cell. On its own mesh of k-points, that structure's gap is 3.7 eV in r²SCAN.", "Another structure of this formula, a measured one (COD 1008842) in space group P4/nmm, lies 28 meV per atom below the crystal.", "No moments survive from a start with parallel spins.", "The band gap is indirect, from a point near k = (0, 0.13, 0.25) to Γ. The least direct gap lies at Γ. Here k is in the reciprocal axes of the conventional cell.", "Without spin–orbit coupling, a wide gap in r²SCAN of an oxide of Bi is typically within about 10% of the measured edge of absorption."]}, "run_times": {"relaxation_and_ground_state": ["The learned potential PET-MAD, first guess at the structure, which DFT may not use (12 atoms): 9 s on 4 vCPUs (Intel Xeon).", "r²SCAN single point, 3 runs (12 atoms): from 8 s (36 k-points) to 21 s (200 k-points) on 4 vCPUs (Intel Xeon), summing to 45 s.", "r²SCAN relaxation (12 atoms, 48 k-points, 8 steps): 19 s on 4 vCPUs (Intel Xeon).", "r²SCAN single point with band energies (12 atoms, 48 k-points, bands at 124 k-points): 7 s on 16 vCPUs (AMD EPYC).", "r²SCAN single point with band energies (12 atoms, 48 k-points, bands at 20 k-points): 11 s on 4 vCPUs (Intel Xeon).", "r²SCAN+SOC single point with band energies, 2 runs (12 atoms, 36 k-points): 6 s (bands at 13 k-points) and 9 s (with a search for the band edges over many further k-points) on 16 vCPUs.", "Together these used 11 vCPU-minutes."]}}